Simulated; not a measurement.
{"material": "amorphous Al₄₃Y₃₈Hf₁₉ oxide", "family": "amorphous high-κ oxides", "design": {"base": "Al", "second": "Hf", "second_percent": 19, "third": "Y", "third_percent": 38, "fourth": null, "fourth_percent": 0, "nitrogen": 0}, "nominal_atomic_percent": {"Al": 16.57, "Hf": 7.32, "O": 61.46, "Y": 14.64}, "method": "One cell of this glass, which learned potentials quenched from the melt and DFT then relaxed. One cell's values scatter about the glass's. Springs kept the hot anions from pairing. So fast a quench leaves more disorder than a real glass has, and the composition may really crystallise or unmix. VASP then calculated the cells in r²SCAN+rVV10 at one k-point, without spin. A cell counts as relaxed if no force is over 0.15 eV/Å. A learned potential proposes how the ions follow a strain or a field, and directions in which it slides are pinned. That can leave one cell's modulus a fifth too high. The moduli are Voigt's averages, an upper bound. Neighbours are counted within 1.32 times the cation's usual distance to its three nearest anions, and their means are over the cations. The mean bond length averages each kind of bond's median. The formation energy is from the elements' crystals and molecules, whose runs had their own cutoff and k-meshes, with no correction. The electrons' responses are plain r²SCAN's. The spectrum is of independent electrons on a finer mesh, with the empty bands raised by HSE06's shift. Tauc's line is fitted where α is 30,000 to 200,000 per cm, and no gap is given where it ends well below the cells' lowest transitions. The index is at 633 nm, from ε∞ in a finite field, with that spectrum's dispersion.", "check_against_measurements": {"summary": "Against measurements on dense films and bulk glasses of oxides and oxynitrides, this method's mean error, and its root-mean-square error in a change, were: density 1% low and 5% (45 cases); Young's modulus 18% low and 21% (29 cases); index 1% high and 3% (34 cases); dielectric constant κ 3% low and 37% (76 cases); Tauc gap 13% low and 23% (31 cases, and 1 with no value). Over amorphous materials of all sorts, they were 1% high and 2% for 50 bond lengths, and 1% high and 13% for 53 coordination numbers. No formation energy or thermal conductivity was compared.", "properties": {"density": {"bar": "met", "least_change_taken_as_resolved": "12%"}, "Young's modulus": {"bar": "missed, with an error in a change of 21% (23% among films), against a bar of 11% and 64% for predicting no change", "least_change_taken_as_resolved": "26%"}, "refractive index": {"bar": "missed, with an error in a change of 4.1% among films, against a bar of 3.5% and 19% for predicting no change", "least_change_taken_as_resolved": "7%"}, "dielectric constant κ": {"bar": "missed, with an error in a change of 37% (45% among films), against a bar of 15% and 90% for predicting no change", "least_change_taken_as_resolved": "57%"}, "Tauc gap": {"bar": "missed, with an error in a change of 23%, against a bar of 9% and 39% for predicting no change", "least_change_taken_as_resolved": "26%"}, "mean bond length": {"bar": "missed, with an error in a change of 2.7% among films, against a bar of 2% and 22% for predicting no change", "least_change_taken_as_resolved": "4%"}, "mean coordination number": {"bar": "missed, with an error in a change of 13% (15% among films), against a bar of 10% and 69% for predicting no change", "least_change_taken_as_resolved": "17%"}}}, "atoms_in_the_cell": {"Al": 16, "Hf": 8, "O": 61, "Y": 14}, "density_g_per_cm3": 5.431, "youngs_modulus_gpa": 125.694, "mean_coordination": 5.605, "mean_bond_length_angstrom": 2.096, "formation_energy_ev_per_atom": -3.597, "bulk_modulus_gpa": 115.272, "shear_modulus_gpa": 47.674, "failures": [], "structure_from_the_learned_potential": {"cubic_cell_side_angstrom": 10.76, "positions_angstrom": {"Al": [[8.381, 5.546, 8.383], [1.573, 10.197, 8.074], [4.511, 5.905, 9.597], [10.549, 6.406, 10.094], [1.833, 9.925, 0.202], [6.71, 8.817, 2.831], [7.45, 0.459, 4.535], [7.582, 4.739, 5.255], [1.942, 7.361, 8.166], [10.064, 10.591, 5.771], [2.582, 3.683, 3.708], [10.089, 2.458, 4.974], [5.125, 6.799, 4.503], [6.671, 8.003, 8.655], [8.173, 6.28, 1.329], [6.28, 3.581, 7.79]], "Hf": [[6.903, 0.045, 7.619], [1.892, 2.415, 6.341], [7.503, 0.322, 0.152], [8.153, 3.074, 2.598], [3.898, 1.546, 1.199], [3.522, 5.103, 6.845], [10.55, 1.305, 1.226], [5.253, 4.921, 1.93]], "O": [[7.926, 7.485, 2.619], [6.89, 1.632, 3.382], [0.586, 1.122, 5.294], [6.103, 0.359, 5.71], [9.253, 10.399, 0.907], [2.902, 2.07, 4.51], [0.13, 2.551, 10.469], [5.354, 7.442, 9.608], [5.648, 8.474, 4.198], [6.529, 3.619, 6.062], [1.788, 1.959, 1.718], [10.323, 2.883, 6.855], [1.894, 4.726, 2.476], [9.986, 2.104, 2.987], [5.586, 0.988, 0.104], [1.63, 6.566, 6.601], [2.727, 8.897, 7.897], [2.734, 9.463, 4.904], [3.05, 6.16, 8.693], [8.856, 1.141, 5.338], [2.828, 8.497, 0.348], [1.087, 5.855, 0.287], [8.618, 9.766, 6.746], [8.453, 5.518, 6.653], [3.695, 4.55, 4.832], [0.292, 9.686, 6.996], [7.157, 9.543, 9.426], [0.696, 10.183, 9.631], [6.569, 4.167, 3.324], [6.456, 8.471, 6.996], [8.539, 0.703, 9.03], [8.38, 2.091, 0.816], [0.886, 3.788, 4.739], [6.719, 6.203, 4.89], [8.205, 7.218, 8.747], [8.979, 3.888, 4.493], [4.467, 6.445, 2.892], [7.92, 9.711, 3.785], [2.195, 1.0, 7.702], [3.817, 0.051, 2.411], [0.881, 10.252, 1.667], [6.698, 5.55, 0.754], [3.583, 2.879, 10.348], [6.465, 9.542, 1.267], [3.962, 2.872, 6.836], [10.046, 6.672, 4.993], [5.126, 4.853, 8.261], [3.93, 5.426, 0.428], [4.999, 10.318, 8.227], [10.485, 9.598, 4.335], [0.833, 7.406, 2.924], [9.057, 4.846, 1.918], [4.194, 3.191, 2.478], [9.425, 7.205, 0.453], [6.253, 1.881, 8.157], [7.639, 4.044, 8.805], [4.207, 6.919, 5.99], [1.823, 4.124, 7.384], [10.009, 5.114, 8.949], [0.358, 7.569, 8.907], [3.128, 0.233, 10.431]], "Y": [[5.147, 2.584, 4.702], [2.0, 0.218, 3.587], [1.094, 8.085, 5.106], [8.013, 7.875, 5.427], [4.771, 9.451, 10.512], [4.116, 1.57, 8.733], [4.432, 9.163, 6.246], [1.856, 3.841, 0.331], [9.574, 9.233, 8.811], [2.527, 6.822, 1.654], [9.84, 8.832, 2.357], [10.718, 5.113, 6.598], [9.435, 2.722, 8.881], [10.65, 5.339, 3.293]]}}, "structure_relaxed_by_dft": {"cubic_cell_side_angstrom": 10.765, "positions_angstrom": {"Al": [[8.38, 5.55, 8.376], [1.576, 10.201, 8.074], [4.515, 5.899, 9.603], [10.554, 6.408, 10.093], [1.833, 9.932, 0.202], [6.723, 8.822, 2.832], [7.454, 0.457, 4.528], [7.57, 4.736, 5.246], [1.947, 7.357, 8.174], [10.072, 10.598, 5.768], [2.58, 3.676, 3.7], [10.092, 2.466, 4.98], [5.129, 6.817, 4.507], [6.676, 8.007, 8.662], [8.179, 6.28, 1.325], [6.281, 3.581, 7.794]], "Hf": [[6.909, 0.043, 7.621], [1.904, 2.413, 6.34], [7.508, 0.314, 0.158], [8.164, 3.077, 2.606], [3.904, 1.546, 1.204], [3.523, 5.111, 6.843], [10.554, 1.308, 1.229], [5.252, 4.925, 1.933]], "O": [[7.93, 7.484, 2.614], [6.899, 1.632, 3.372], [0.586, 1.128, 5.307], [6.112, 0.366, 5.708], [9.256, 10.397, 0.909], [2.903, 2.064, 4.503], [0.133, 2.541, 10.468], [5.36, 7.437, 9.613], [5.661, 8.487, 4.203], [6.522, 3.618, 6.064], [1.782, 1.96, 1.724], [10.312, 2.886, 6.859], [1.887, 4.722, 2.474], [9.993, 2.11, 2.997], [5.585, 0.983, 0.108], [1.643, 6.56, 6.606], [2.725, 8.896, 7.899], [2.733, 9.492, 4.926], [3.051, 6.155, 8.703], [8.862, 1.14, 5.329], [2.829, 8.502, 0.342], [1.09, 5.865, 0.285], [8.624, 9.778, 6.738], [8.448, 5.514, 6.645], [3.663, 4.552, 4.84], [0.29, 9.704, 7.001], [7.157, 9.547, 9.432], [0.701, 10.183, 9.633], [6.57, 4.173, 3.332], [6.456, 8.493, 7.008], [8.542, 0.697, 9.032], [8.4, 2.083, 0.821], [0.873, 3.779, 4.742], [6.715, 6.208, 4.897], [8.217, 7.229, 8.724], [8.969, 3.884, 4.489], [4.47, 6.444, 2.903], [7.938, 9.71, 3.788], [2.209, 0.994, 7.7], [3.809, 0.043, 2.412], [0.878, 10.262, 1.661], [6.702, 5.549, 0.76], [3.59, 2.883, 10.363], [6.473, 9.546, 1.268], [3.963, 2.869, 6.83], [10.051, 6.691, 5.005], [5.122, 4.846, 8.266], [3.932, 5.418, 0.43], [4.999, 10.326, 8.238], [10.526, 9.623, 4.325], [0.847, 7.41, 2.932], [9.06, 4.846, 1.919], [4.192, 3.192, 2.486], [9.427, 7.201, 0.443], [6.259, 1.88, 8.157], [7.635, 4.052, 8.806], [4.203, 6.93, 5.989], [1.824, 4.123, 7.383], [10.007, 5.117, 8.953], [0.359, 7.567, 8.901], [3.122, 0.244, 10.444]], "Y": [[5.149, 2.58, 4.701], [1.984, 0.218, 3.588], [1.11, 8.09, 5.113], [8.022, 7.868, 5.448], [4.774, 9.457, 10.507], [4.119, 1.574, 8.745], [4.433, 9.181, 6.257], [1.85, 3.842, 0.324], [9.579, 9.242, 8.82], [2.53, 6.823, 1.648], [9.844, 8.835, 2.37], [10.725, 5.112, 6.614], [9.427, 2.724, 8.899], [10.659, 5.345, 3.298]]}}, "run_times": ["melt and quench on the learned potential PET-MAD-S 1.6 (with VASP's single points, to correct its pressure), 6 runs (99 to 101 atoms): 4,429 to 6,813 s each on 4 vCPUs (AMD EPYC, Intel Xeon).", "r²SCAN+rVV10 relaxation in VASP, 6 runs (99 to 101 atoms): 278 to 939 s each on 16 vCPUs (AMD EPYC, Intel Xeon).", "r²SCAN response to a field in VASP, 4 runs (99 to 101 atoms): 1,151 to 2,431 s each on 16 vCPUs (AMD EPYC).", "r²SCAN+rVV10 force constants in VASP, 4 runs (99 to 101 atoms): 497 to 940 s each on 16 vCPUs (AMD EPYC).", "r²SCAN+rVV10 elastic constants in VASP, 6 runs (99 to 101 atoms): 804 to 1,271 s each on 16 vCPUs (AMD EPYC, Intel Xeon).", "HSE06 levels in VASP, 4 runs (99 to 101 atoms): 166 to 231 s each on 16 vCPUs (AMD EPYC, Intel Xeon).", "r²SCAN optical spectrum in VASP, 4 runs (99 to 101 atoms): 773 to 1,086 s each on 16 vCPUs (AMD EPYC)."]}